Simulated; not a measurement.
{"material": "amorphous B₀.₉Mg₀.₁O₀.₈₈N₀.₃₈ on Ge", "family": "amorphous insulators on silicon, germanium and other cubic channels", "design": {"channel": "Ge", "host": "B", "guest": "Mg", "share": 0.1, "nitrogen": 0.3}, "what": "one periodic stack of amorphous B₀.₉Mg₀.₁O₀.₈₈N₀.₃₈ and Ge(001), with two interfaces", "formula": "Mg8B69Ge88N33O78", "method": "A stack is periodic, with two abrupt interfaces on Ge(001), and has no native oxide, interlayer, hydrogen or fixed charge. The insulator has just enough extra anions to take the electrons of the faces' cut bonds. The insulator was melted and quenched between the faces by the learned potential PET-MAD, with every mass set to 25 u, under restraints that keep the channel whole, its back bonds free of anions, the anions apart and the film unpolarised. Then r²SCAN relaxed it for up to about eight steps at one k-point, with the channel's inner planes held, and lined up the two sides by the potentials at their atoms. The insulator's edges are medians over 6 cells of the glass alone, which PET-MAD quenched and r²SCAN relaxed. They are from PBE0 with 1/ε∞ of exact exchange, in one snapshot of PET-MAD's zero-point and 300 K vibrations. The channel's edges are HSE06's at r²SCAN's lattice, with the valence edge raised as spin–orbit coupling raises r²SCAN's. The code is our DFT code, but for the channel's lattice and spin–orbit shift and the glass's ε∞, which are VASP's.", "check_against_measurements": {"summary": "This method failed its check, against internal photoemission from one group on 12 channels and photoemission from seven groups on silicon. Between channels, a change in the insulator's conduction edge over the channel's valence edge was 0.68 eV off (root mean square), where 0.5 was allowed and predicting no change gives 0.70. A change of insulator was 0.69 eV off for electrons, against 0.64, and 0.87 for holes, against 0.92. Without silica, both were about twice as far off as predicting no change. Against internal photoemission, the conduction edges of insulators other than silica lay 0.5 eV too low on silicon, on average, and 0.5 eV too high on germanium. Barriers for holes were 0.7 eV too high on average, and Al₂O₃'s and HfO₂'s on silicon 0.9 to 2.3 eV too high. Nine of the alloy channels weren't compared, SiGe among them. The channel's gap, which the barrier for electrons subtracts, is unchecked, as are the density, the permittivity and the bonds.", "properties": {}}, "caveats": ["The potential feels no long-range field, and it sets where the ions near the interface end up, and so the interface's dipole. Melting eight pairs again in r²SCAN moved their mean barriers by up to 0.7 eV, and the standard errors leave that out.", "A stack has a gap if r²SCAN gives it over 0.3 eV at its one k-point. The others are averaged in, and the mean is unsound if they are the majority.", "By our own rule, a cell is partly crystallised if its cations' strongest Bragg peak is over half a perfect crystal's. Glassy ones have 0.15 to 0.4 of it, and some lie between.", "The hybrid's gaps of these glasses can miss those of real films by about 2 eV either way. Silica's is 9.9 eV against a measured 8.9 (Afanas'ev and Stesmans, 2000)."], "this_stack": {"electron_barrier_ev": null, "hole_barrier_ev": null, "r2scan_gap_at_one_k_point_ev": 0.017}, "mean_of_all_stacks": {"electron_barrier_ev": null, "hole_barrier_ev": null, "percent_with_a_gap": 0.0}, "partly_crystallised": false, "strongest_bragg_peak_of_the_cations": 0.144, "mean_atom_of_the_channel_faces": {"bonds_to_insulator_anions": 1.938, "bonds_to_insulator_cations": 0.062, "bonds_along_the_face": 0.0, "share_with_under_four_bonds": 0.062}, "largest_force_left_ev_angstrom": 0.065, "quench_ps": 14.1, "structure_from_learned_potential": {"lattice_angstrom": [[11.361, 0.0, 0.0], [0.0, 11.361, 0.0], [0.0, 0.0, 33.159]], "sites_fractional": [["Ge", 0.0052, 0.008, 0.4292], ["Ge", 0.2502, 0.3037, 0.4272], ["Ge", 0.0625, 0.5575, 0.4348], ["Ge", 0.2564, 0.7697, 0.4227], ["Ge", 0.4836, 0.9895, 0.4232], ["Ge", 0.7076, 0.2048, 0.4285], ["Ge", 0.479, 0.4891, 0.4225], ["Ge", 0.7945, 0.8002, 0.4306], ["Ge", 0.1262, 0.4095, 0.3823], ["Ge", 0.3617, 0.1375, 0.3888], ["Ge", 0.1229, 0.8857, 0.3832], ["Ge", 0.3791, 0.6388, 0.3821], ["Ge", 0.6239, 0.3692, 0.3867], ["Ge", 0.8779, 0.1352, 0.3876], ["Ge", 0.6327, 0.878, 0.3857], ["Ge", 0.893, 0.6387, 0.393], ["Ge", 0.0032, 0.2616, 0.3445], ["Ge", 0.2521, 0.0072, 0.3428], ["Ge", 0.0017, 0.7529, 0.3428], ["Ge", 0.2598, 0.5117, 0.3396], ["Ge", 0.4969, 0.248, 0.3435], ["Ge", 0.7557, 0.0058, 0.3432], ["Ge", 0.5103, 0.7559, 0.3418], ["Ge", 0.7582, 0.5046, 0.3477], ["Ge", 0.125, 0.125, 0.2998], ["Ge", 0.375, 0.375, 0.2998], ["Ge", 0.125, 0.625, 0.2998], ["Ge", 0.375, 0.875, 0.2998], ["Ge", 0.625, 0.125, 0.2998], ["Ge", 0.875, 0.375, 0.2998], ["Ge", 0.625, 0.625, 0.2998], ["Ge", 0.875, 0.875, 0.2998], ["Ge", 0.0, 0.0, 0.257], ["Ge", 0.25, 0.25, 0.257], ["Ge", 0.0, 0.5, 0.257], ["Ge", 0.25, 0.75, 0.257], ["Ge", 0.5, 0.0, 0.257], ["Ge", 0.75, 0.25, 0.257], ["Ge", 0.5, 0.5, 0.257], ["Ge", 0.75, 0.75, 0.257], ["Ge", 0.125, 0.375, 0.2141], ["Ge", 0.375, 0.125, 0.2141], ["Ge", 0.125, 0.875, 0.2141], ["Ge", 0.375, 0.625, 0.2141], ["Ge", 0.625, 0.375, 0.2141], ["Ge", 0.875, 0.125, 0.2141], ["Ge", 0.625, 0.875, 0.2141], ["Ge", 0.875, 0.625, 0.2141], ["Ge", 0.0, 0.25, 0.1713], ["Ge", 0.25, 0.0, 0.1713], ["Ge", 0.0, 0.75, 0.1713], ["Ge", 0.25, 0.5, 0.1713], ["Ge", 0.5, 0.25, 0.1713], ["Ge", 0.75, 0.0, 0.1713], ["Ge", 0.5, 0.75, 0.1713], ["Ge", 0.75, 0.5, 0.1713], ["Ge", 0.125, 0.125, 0.1285], ["Ge", 0.375, 0.375, 0.1285], ["Ge", 0.125, 0.625, 0.1285], ["Ge", 0.375, 0.875, 0.1285], ["Ge", 0.625, 0.125, 0.1285], ["Ge", 0.875, 0.375, 0.1285], ["Ge", 0.625, 0.625, 0.1285], ["Ge", 0.875, 0.875, 0.1285], ["Ge", 0.0022, 0.9965, 0.0828], ["Ge", 0.2469, 0.2561, 0.0852], ["Ge", 0.0024, 0.5035, 0.0824], ["Ge", 0.2515, 0.7519, 0.0841], ["Ge", 0.4975, 0.998, 0.0848], ["Ge", 0.7573, 0.2478, 0.0867], ["Ge", 0.5049, 0.4967, 0.0898], ["Ge", 0.7516, 0.7563, 0.0834], ["Ge", 0.1435, 0.39, 0.037], ["Ge", 0.373, 0.1295, 0.0453], ["Ge", 0.1315, 0.8744, 0.0378], ["Ge", 0.3908, 0.6211, 0.0473], ["Ge", 0.6411, 0.3873, 0.0497], ["Ge", 0.8753, 0.1285, 0.0403], ["Ge", 0.6244, 0.882, 0.0387], ["Ge", 0.8956, 0.6502, 0.04], ["Ge", 0.0274, 0.2375, 0.0005], ["Ge", 0.2396, 0.0293, 0.9971], ["Ge", 0.0618, 0.7139, 0.9904], ["Ge", 0.3236, 0.4835, 0.9953], ["Ge", 0.5116, 0.2628, 0.0129], ["Ge", 0.7102, 0.0478, 0.9974], ["Ge", 0.5297, 0.7167, 0.0016], ["Ge", 0.7478, 0.5281, 0.0072], ["O", 0.193, 0.9787, 0.6317], ["O", 0.6396, 0.6174, 0.9822], ["O", 0.0334, 0.3761, 0.6366], ["B", 0.8189, 0.5984, 0.8198], ["B", 0.7995, 0.9193, 0.9243], ["O", 0.4508, 0.1061, 0.533], ["O", 0.4375, 0.7502, 0.9601], ["O", 0.2264, 0.016, 0.7366], ["B", 0.4521, 0.3861, 0.5183], ["O", 0.5776, 0.4093, 0.6881], ["B", 0.1405, 0.571, 0.6692], ["N", 0.1214, 0.9452, 0.9139], ["N", 0.3107, 0.9804, 0.9497], ["N", 0.1761, 0.8092, 0.7485], ["B", 0.0544, 0.3441, 0.4887], ["B", 0.688, 0.0164, 0.7465], ["B", 0.4138, 0.2853, 0.9444], ["B", 0.6608, 0.1017, 0.4869], ["B", 0.7874, 0.7817, 0.5153], ["B", 0.0245, 0.1689, 0.6671], ["B", 0.4672, 0.0259, 0.6126], ["B", 0.6658, 0.4105, 0.6575], ["B", 0.31, 0.525, 0.552], ["O", 0.6267, 0.6027, 0.5508], ["B", 0.5732, 0.3224, 0.8386], ["O", 0.9802, 0.302, 0.9525], ["O", 0.118, 0.1235, 0.9823], ["B", 0.2241, 0.5205, 0.8569], ["B", 0.6922, 0.6811, 0.5687], ["B", 0.6471, 0.5039, 0.8095], ["B", 0.2829, 0.1103, 0.717], ["B", 0.1514, 0.7075, 0.7277], ["B", 0.0894, 0.36, 0.6748], ["O", 0.7497, 0.1874, 0.4838], ["N", 0.7592, 0.4542, 0.4811], ["B", 0.3372, 0.1353, 0.7856], ["N", 0.5809, 0.7829, 0.817], ["B", 0.7451, 0.5955, 0.6327], ["B", 0.8473, 0.9956, 0.6068], ["O", 0.8982, 0.5224, 0.7235], ["N", 0.3435, 0.7156, 0.635], ["Mg", 0.5756, 0.8953, 0.5436], ["O", 0.2706, 0.1204, 0.5006], ["O", 0.3666, 0.3995, 0.445], ["B", 0.3563, 0.5831, 0.6278], ["B", 0.9467, 0.6228, 0.7388], ["O", 0.3066, 0.5821, 0.9532], ["B", 0.3574, 0.1885, 0.6461], ["N", 0.2585, 0.7725, 0.9206], ["N", 0.638, 0.9116, 0.7549], ["B", 0.3015, 0.9727, 0.657], ["N", 0.1894, 0.6758, 0.6878], ["O", 0.8249, 0.1042, 0.5939], ["B", 0.4055, 0.2872, 0.7381], ["B", 0.166, 0.1661, 0.8333], ["B", 0.5804, 0.2925, 0.6], ["N", 0.1249, 0.4693, 0.6941], ["B", 0.3372, 0.6982, 0.9453], ["O", 0.8636, 0.2935, 0.8466], ["O", 0.6621, 0.3015, 0.6309], ["O", 0.1041, 0.2454, 0.8096], ["O", 0.5827, 0.2155, 0.8564], ["N", 0.3341, 0.7406, 0.5071], ["O", 0.6139, 0.217, 0.5677], ["N", 0.3182, 0.1008, 0.676], ["B", 0.1261, 0.0542, 0.6112], ["B", 0.1218, 0.05, 0.8942], ["Mg", 0.8389, 0.2612, 0.6302], ["B", 0.137, 0.376, 0.8084], ["B", 0.5, 0.1888, 0.8878], ["B", 0.2373, 0.6558, 0.4988], ["O", 0.6093, 0.1631, 0.9855], ["O", 0.3726, 0.2964, 0.5202], ["B", 0.1549, 0.9297, 0.5586], ["O", 0.4857, 0.3611, 0.5955], ["B", 0.9563, 0.8507, 0.5544], ["B", 0.8245, 0.0374, 0.6773], ["O", 0.4092, 0.4974, 0.5266], ["O", 0.3892, 0.3868, 0.7166], ["O", 0.5572, 0.0143, 0.5846], ["O", 0.463, 0.3719, 0.834], ["O", 0.7516, 0.6818, 0.6042], ["O", 0.9036, 0.7924, 0.5228], ["B", 0.2274, 0.8975, 0.7237], ["B", 0.8356, 0.5058, 0.6884], ["B", 0.797, 0.3904, 0.8414], ["B", 0.3388, 0.8077, 0.5454], ["N", 0.6786, 0.3811, 0.8209], ["B", 0.4624, 0.4387, 0.6872], ["O", 0.7104, 0.7933, 0.5478], ["O", 0.7865, 0.3996, 0.6776], ["B", 0.1664, 0.1495, 0.4823], ["O", 0.1849, 0.7957, 0.8514], ["B", 0.9082, 0.3984, 0.948], ["O", 0.3395, 0.5418, 0.8437], ["B", 0.6026, 0.8485, 0.7859], ["O", 0.9087, 0.9363, 0.9062], ["B", 0.4447, 0.4933, 0.8345], ["O", 0.5193, 0.8263, 0.4951], ["B", 0.9638, 0.367, 0.5584], ["O", 0.8989, 0.2025, 0.7548], ["O", 0.9922, 0.8122, 0.9543], ["O", 0.0253, 0.4633, 0.5729], ["B", 0.8676, 0.5413, 0.8911], ["O", 0.1791, 0.606, 0.8815], ["O", 0.0736, 0.6135, 0.7453], ["O", 0.482, 0.2933, 0.9114], ["O", 0.6505, 0.6706, 0.8755], ["O", 0.0911, 0.0592, 0.4715], ["Mg", 0.1211, 0.8513, 0.8036], ["B", 0.206, 0.7253, 0.882], ["N", 0.9926, 0.4502, 0.4719], ["O", 0.8947, 0.7222, 0.7499], ["B", 0.5401, 0.1556, 0.7722], ["N", 0.1444, 0.2729, 0.4698], ["O", 0.7624, 0.0058, 0.9497], ["B", 0.5608, 0.1102, 0.5542], ["O", 0.0074, 0.3061, 0.5246], ["N", 0.0893, 0.2475, 0.6912], ["N", 0.7708, 0.0556, 0.7166], ["Mg", 0.5091, 0.6459, 0.513], ["O", 0.2712, 0.9014, 0.5535], ["Mg", 0.7831, 0.1976, 0.5469], ["O", 0.8796, 0.7005, 0.8205], ["O", 0.6573, 0.1201, 0.7739], ["B", 0.366, 0.1769, 0.5183], ["N", 0.3686, 0.8763, 0.4456], ["O", 0.1197, 0.0407, 0.5695], ["O", 0.5681, 0.5477, 0.4649], ["Mg", 0.081, 0.2457, 0.7503], ["O", 0.0763, 0.8424, 0.552], ["B", 0.0549, 0.4728, 0.6127], ["N", 0.3096, 0.2025, 0.748], ["O", 0.5675, 0.3746, 0.5045], ["O", 0.3232, 0.301, 0.6382], ["N", 0.905, 0.1414, 0.6796], ["N", 0.5462, 0.5629, 0.8245], ["B", 0.7375, 0.7151, 0.8988], ["O", 0.9566, 0.8792, 0.7951], ["N", 0.3204, 0.5058, 0.5939], ["O", 0.2192, 0.5776, 0.5301], ["O", 0.2608, 0.1094, 0.8169], ["O", 0.1043, 0.5716, 0.6293], ["B", 0.5859, 0.6831, 0.8393], ["O", 0.8641, 0.3272, 0.5747], ["N", 0.1191, 0.1469, 0.8729], ["O", 0.5175, 0.2577, 0.7517], ["N", 0.4088, 0.4968, 0.6532], ["O", 0.4333, 0.7882, 0.572], ["O", 0.8986, 0.909, 0.5836], ["Mg", 0.7833, 0.2148, 0.7996], ["O", 0.82, 0.4296, 0.9727], ["N", 0.1566, 0.4189, 0.847], ["B", 0.2395, 0.8954, 0.9278], ["B", 0.6358, 0.459, 0.4853], ["O", 0.735, 0.5715, 0.7917], ["N", 0.4275, 0.368, 0.9786], ["N", 0.1796, 0.6589, 0.4595], ["O", 0.6639, 0.5109, 0.6315], ["N", 0.4465, 0.0827, 0.8964], ["O", 0.8154, 0.9618, 0.6463], ["B", 0.0067, 0.8927, 0.9249], ["N", 0.1278, 0.4113, 0.7683], ["O", 0.3492, 0.1861, 0.9522], ["O", 0.443, 0.1416, 0.6204], ["B", 0.8596, 0.1471, 0.7218], ["O", 0.8279, 0.6008, 0.6633], ["B", 0.3873, 0.404, 0.619], ["O", 0.4508, 0.096, 0.7906], ["B", 0.2728, 0.756, 0.6695], ["B", 0.373, 0.0797, 0.9298], ["B", 0.3975, 0.8123, 0.6142], ["O", 0.731, 0.8246, 0.9157], ["B", 0.4085, 0.8198, 0.481], ["O", 0.9316, 0.4541, 0.9116], ["B", 0.8714, 0.4551, 0.4773], ["O", 0.0535, 0.1355, 0.6283], ["O", 0.7428, 0.7543, 0.4786], ["B", 0.1175, 0.4861, 0.7372], ["N", 0.5994, 0.0876, 0.4499], ["O", 0.8916, 0.9144, 0.4483], ["B", 0.9081, 0.7771, 0.7886], ["N", 0.4037, 0.9312, 0.6287], ["N", 0.8399, 0.5095, 0.8505], ["N", 0.2802, 0.8727, 0.686], ["O", 0.8325, 0.6419, 0.9095], ["Mg", 0.0259, 0.32, 0.8758], ["O", 0.65, 0.0525, 0.5245]]}, "structure_after_r2scan": {"lattice_angstrom": [[11.361, 0.0, 0.0], [0.0, 11.361, 0.0], [0.0, 0.0, 33.159]], "sites_fractional": [["Ge", 0.992, 0.9983, 0.428], ["Ge", 0.2464, 0.2922, 0.4264], ["Ge", 0.053, 0.5433, 0.4331], ["Ge", 0.2477, 0.7583, 0.4227], ["Ge", 0.4729, 0.9767, 0.424], ["Ge", 0.6961, 0.1923, 0.4307], ["Ge", 0.4728, 0.4798, 0.4228], ["Ge", 0.7842, 0.7908, 0.4296], ["Ge", 0.1246, 0.4004, 0.3817], ["Ge", 0.3572, 0.1281, 0.3891], ["Ge", 0.1168, 0.8793, 0.3834], ["Ge", 0.3752, 0.6318, 0.3826], ["Ge", 0.6183, 0.3608, 0.3878], ["Ge", 0.8694, 0.1315, 0.3884], ["Ge", 0.6251, 0.874, 0.3854], ["Ge", 0.8877, 0.6333, 0.3924], ["Ge", 0.998, 0.2567, 0.3443], ["Ge", 0.247, 0.0019, 0.3426], ["Ge", 0.9975, 0.7482, 0.3422], ["Ge", 0.2564, 0.5069, 0.3393], ["Ge", 0.4923, 0.2424, 0.3434], ["Ge", 0.7515, 0.0017, 0.343], ["Ge", 0.5057, 0.7505, 0.3414], ["Ge", 0.7542, 0.4985, 0.3477], ["Ge", 0.125, 0.125, 0.2998], ["Ge", 0.375, 0.375, 0.2998], ["Ge", 0.125, 0.625, 0.2998], ["Ge", 0.375, 0.875, 0.2998], ["Ge", 0.625, 0.125, 0.2998], ["Ge", 0.875, 0.375, 0.2998], ["Ge", 0.625, 0.625, 0.2998], ["Ge", 0.875, 0.875, 0.2998], ["Ge", 0.0, 0.0, 0.257], ["Ge", 0.25, 0.25, 0.257], ["Ge", 0.0, 0.5, 0.257], ["Ge", 0.25, 0.75, 0.257], ["Ge", 0.5, 0.0, 0.257], ["Ge", 0.75, 0.25, 0.257], ["Ge", 0.5, 0.5, 0.257], ["Ge", 0.75, 0.75, 0.257], ["Ge", 0.125, 0.375, 0.2141], ["Ge", 0.375, 0.125, 0.2141], ["Ge", 0.125, 0.875, 0.2141], ["Ge", 0.375, 0.625, 0.2141], ["Ge", 0.625, 0.375, 0.2141], ["Ge", 0.875, 0.125, 0.2141], ["Ge", 0.625, 0.875, 0.2141], ["Ge", 0.875, 0.625, 0.2141], ["Ge", 0.0, 0.25, 0.1713], ["Ge", 0.25, 0.0, 0.1713], ["Ge", 0.0, 0.75, 0.1713], ["Ge", 0.25, 0.5, 0.1713], ["Ge", 0.5, 0.25, 0.1713], ["Ge", 0.75, 0.0, 0.1713], ["Ge", 0.5, 0.75, 0.1713], ["Ge", 0.75, 0.5, 0.1713], ["Ge", 0.125, 0.125, 0.1285], ["Ge", 0.375, 0.375, 0.1285], ["Ge", 0.125, 0.625, 0.1285], ["Ge", 0.375, 0.875, 0.1285], ["Ge", 0.625, 0.125, 0.1285], ["Ge", 0.875, 0.375, 0.1285], ["Ge", 0.625, 0.625, 0.1285], ["Ge", 0.875, 0.875, 0.1285], ["Ge", 0.9988, 0.9962, 0.0828], ["Ge", 0.2456, 0.2541, 0.085], ["Ge", 0.0021, 0.5003, 0.083], ["Ge", 0.2505, 0.7498, 0.0841], ["Ge", 0.4962, 0.9958, 0.0852], ["Ge", 0.7566, 0.2465, 0.0867], ["Ge", 0.5041, 0.4961, 0.0902], ["Ge", 0.7489, 0.7558, 0.084], ["Ge", 0.1375, 0.3834, 0.0361], ["Ge", 0.3662, 0.1208, 0.045], ["Ge", 0.1238, 0.8681, 0.0384], ["Ge", 0.3832, 0.6112, 0.0469], ["Ge", 0.6329, 0.3799, 0.0495], ["Ge", 0.8681, 0.1231, 0.0393], ["Ge", 0.6155, 0.8736, 0.0386], ["Ge", 0.8878, 0.6419, 0.0419], ["Ge", 0.0187, 0.2322, 0.0003], ["Ge", 0.2278, 0.0213, 0.9974], ["Ge", 0.0489, 0.7043, 0.9939], ["Ge", 0.319, 0.4676, 0.9952], ["Ge", 0.5054, 0.2515, 0.0129], ["Ge", 0.7014, 0.0367, 0.9978], ["Ge", 0.5185, 0.7072, 0.001], ["Ge", 0.7384, 0.523, 0.0086], ["O", 0.1684, 0.9384, 0.6314], ["O", 0.6303, 0.6095, 0.9823], ["O", 0.9981, 0.3439, 0.6387], ["B", 0.7779, 0.5847, 0.8202], ["B", 0.7747, 0.8953, 0.9251], ["O", 0.435, 0.082, 0.5326], ["O", 0.4245, 0.7357, 0.9593], ["O", 0.1992, 0.9808, 0.736], ["B", 0.4429, 0.3649, 0.5171], ["O", 0.546, 0.3698, 0.6876], ["B", 0.1199, 0.535, 0.6707], ["N", 0.0959, 0.919, 0.9177], ["N", 0.2899, 0.9627, 0.9493], ["N", 0.1567, 0.7743, 0.7495], ["B", 0.0435, 0.327, 0.486], ["B", 0.6526, 0.9852, 0.7468], ["B", 0.4045, 0.2643, 0.9437], ["B", 0.6478, 0.081, 0.4878], ["B", 0.7778, 0.7586, 0.5147], ["B", 0.9956, 0.1325, 0.6688], ["B", 0.4415, 0.9944, 0.612], ["B", 0.6414, 0.3842, 0.6599], ["B", 0.2954, 0.4994, 0.5507], ["O", 0.6204, 0.5672, 0.5497], ["B", 0.5377, 0.3042, 0.8346], ["O", 0.9673, 0.2914, 0.9518], ["O", 0.1091, 0.1172, 0.9824], ["B", 0.187, 0.495, 0.8592], ["B", 0.6834, 0.646, 0.5685], ["B", 0.6085, 0.4898, 0.8089], ["B", 0.2518, 0.0766, 0.7162], ["B", 0.1326, 0.6725, 0.7288], ["B", 0.0573, 0.3265, 0.6769], ["O", 0.738, 0.166, 0.4853], ["N", 0.7493, 0.4359, 0.4794], ["B", 0.2991, 0.0958, 0.7849], ["N", 0.5151, 0.7636, 0.8169], ["B", 0.7253, 0.5685, 0.6354], ["B", 0.8255, 0.9671, 0.6078], ["O", 0.8695, 0.4975, 0.7278], ["N", 0.3226, 0.6814, 0.6349], ["Mg", 0.571, 0.8693, 0.5454], ["O", 0.2585, 0.1013, 0.4985], ["O", 0.359, 0.3912, 0.4445], ["B", 0.3326, 0.5506, 0.6275], ["B", 0.925, 0.596, 0.742], ["O", 0.2984, 0.5636, 0.9534], ["B", 0.3278, 0.1546, 0.6451], ["N", 0.2385, 0.7507, 0.9224], ["N", 0.5992, 0.88, 0.755], ["B", 0.2768, 0.9369, 0.6569], ["N", 0.171, 0.6387, 0.6891], ["O", 0.8054, 0.0768, 0.5951], ["B", 0.3719, 0.252, 0.7398], ["B", 0.1291, 0.1331, 0.834], ["B", 0.563, 0.2673, 0.6009], ["N", 0.0959, 0.4353, 0.6958], ["B", 0.3233, 0.6811, 0.946], ["O", 0.8238, 0.2741, 0.8446], ["O", 0.6478, 0.281, 0.6304], ["O", 0.0675, 0.2163, 0.812], ["O", 0.5504, 0.1936, 0.8506], ["N", 0.3259, 0.7183, 0.5059], ["O", 0.595, 0.1906, 0.5689], ["N", 0.2887, 0.068, 0.6752], ["B", 0.1045, 0.0203, 0.6125], ["B", 0.0921, 0.0217, 0.8965], ["Mg", 0.8239, 0.2354, 0.6293], ["B", 0.1031, 0.3472, 0.8102], ["B", 0.4779, 0.1684, 0.8844], ["B", 0.2285, 0.6359, 0.497], ["O", 0.6027, 0.1534, 0.9851], ["O", 0.3646, 0.2745, 0.5177], ["B", 0.143, 0.9037, 0.5603], ["O", 0.4643, 0.3299, 0.5976], ["B", 0.9433, 0.8274, 0.5561], ["B", 0.7927, 0.0045, 0.6776], ["O", 0.3983, 0.4743, 0.5271], ["O", 0.3577, 0.3492, 0.7165], ["O", 0.5357, 0.9868, 0.5848], ["O", 0.4265, 0.3515, 0.8326], ["O", 0.738, 0.6486, 0.6048], ["O", 0.8929, 0.7742, 0.5226], ["B", 0.2054, 0.862, 0.7238], ["B", 0.8097, 0.4802, 0.6922], ["B", 0.7595, 0.3726, 0.8389], ["B", 0.3268, 0.7814, 0.5452], ["N", 0.6406, 0.3666, 0.8185], ["B", 0.4313, 0.4001, 0.6877], ["O", 0.6996, 0.7588, 0.5472], ["O", 0.7565, 0.3757, 0.6824], ["B", 0.1553, 0.1346, 0.4806], ["O", 0.1568, 0.7646, 0.8541], ["B", 0.8898, 0.3845, 0.9483], ["O", 0.2999, 0.5181, 0.8438], ["B", 0.5533, 0.8227, 0.7856], ["O", 0.8847, 0.9051, 0.907], ["B", 0.4051, 0.4722, 0.834], ["O", 0.5103, 0.8073, 0.4966], ["B", 0.9507, 0.3363, 0.5563], ["O", 0.8638, 0.1694, 0.7554], ["O", 0.9655, 0.7827, 0.956], ["O", 0.0157, 0.4261, 0.5735], ["B", 0.8287, 0.5186, 0.8897], ["O", 0.1498, 0.578, 0.8866], ["O", 0.0512, 0.5811, 0.7468], ["O", 0.467, 0.2711, 0.9092], ["O", 0.6142, 0.6618, 0.8733], ["O", 0.0766, 0.0466, 0.4706], ["Mg", 0.1055, 0.8236, 0.8046], ["B", 0.1792, 0.6972, 0.8853], ["N", 0.9832, 0.4343, 0.4697], ["O", 0.8772, 0.6968, 0.7533], ["B", 0.5031, 0.1199, 0.7745], ["N", 0.1368, 0.2579, 0.4677], ["O", 0.743, 0.9861, 0.9499], ["B", 0.5412, 0.0843, 0.5552], ["O", 0.9941, 0.285, 0.5208], ["N", 0.0579, 0.214, 0.6927], ["N", 0.7363, 0.0212, 0.7167], ["Mg", 0.4973, 0.6253, 0.5159], ["O", 0.2578, 0.8745, 0.5524], ["Mg", 0.7631, 0.1674, 0.5477], ["O", 0.8381, 0.6871, 0.8226], ["O", 0.6217, 0.0849, 0.7745], ["B", 0.3542, 0.1551, 0.5169], ["N", 0.3619, 0.8613, 0.4465], ["O", 0.1076, 0.016, 0.5703], ["O", 0.5577, 0.5336, 0.4665], ["Mg", 0.0428, 0.2144, 0.7522], ["O", 0.0632, 0.8158, 0.5556], ["B", 0.0343, 0.4357, 0.614], ["N", 0.2775, 0.1666, 0.7479], ["O", 0.5582, 0.3557, 0.5035], ["O", 0.2933, 0.2679, 0.6362], ["N", 0.8744, 0.1071, 0.6805], ["N", 0.506, 0.5447, 0.8251], ["B", 0.7024, 0.6971, 0.8982], ["O", 0.9405, 0.8543, 0.7978], ["N", 0.3012, 0.4757, 0.5927], ["O", 0.2089, 0.5558, 0.5279], ["O", 0.2199, 0.072, 0.816], ["O", 0.0894, 0.5316, 0.6303], ["B", 0.5411, 0.665, 0.8394], ["O", 0.8506, 0.2957, 0.5722], ["N", 0.0874, 0.117, 0.8744], ["O", 0.4818, 0.2263, 0.7563], ["N", 0.3772, 0.4617, 0.6541], ["O", 0.4171, 0.7549, 0.5725], ["O", 0.8818, 0.8834, 0.5847], ["Mg", 0.7463, 0.1906, 0.7984], ["O", 0.8165, 0.4189, 0.9776], ["N", 0.1185, 0.3948, 0.8485], ["B", 0.2171, 0.8734, 0.9293], ["B", 0.6265, 0.4431, 0.4857], ["O", 0.6925, 0.5629, 0.792], ["N", 0.4199, 0.35, 0.977], ["N", 0.1706, 0.6441, 0.458], ["O", 0.6369, 0.4907, 0.6363], ["N", 0.4252, 0.0631, 0.895], ["O", 0.7858, 0.9302, 0.646], ["B", 0.982, 0.8635, 0.9266], ["N", 0.098, 0.3784, 0.7696], ["O", 0.3429, 0.164, 0.9527], ["O", 0.413, 0.109, 0.6191], ["B", 0.8261, 0.113, 0.7222], ["O", 0.809, 0.5725, 0.6655], ["B", 0.361, 0.3689, 0.6189], ["O", 0.4133, 0.0562, 0.7908], ["B", 0.2529, 0.7203, 0.6702], ["B", 0.3565, 0.0573, 0.9295], ["B", 0.3767, 0.7787, 0.6145], ["O", 0.6999, 0.8055, 0.9164], ["B", 0.4011, 0.8014, 0.4814], ["O", 0.8918, 0.4298, 0.9096], ["B", 0.8617, 0.4393, 0.4757], ["O", 0.0295, 0.0965, 0.6308], ["O", 0.7338, 0.7397, 0.4773], ["B", 0.0896, 0.4546, 0.7386], ["N", 0.5862, 0.0732, 0.451], ["O", 0.878, 0.9064, 0.4474], ["B", 0.8852, 0.7554, 0.7913], ["N", 0.3806, 0.898, 0.6283], ["N", 0.8006, 0.4912, 0.8489], ["N", 0.2592, 0.8373, 0.6862], ["O", 0.7925, 0.6185, 0.9087], ["Mg", 0.9874, 0.2919, 0.8753], ["O", 0.6366, 0.0289, 0.5252]]}, "definitions": "The barrier for holes is the channel's valence edge less the insulator's, and that for electrons is the insulator's conduction edge less the channel's. By our own rule, the glass's valence edge passes over one filled level for every 20 anions, which in oxides usually puts it 0.2 to 0.7 eV under the highest, and with nitrogen can put it further. Its conduction edge passes over up to as many empty levels that are spread over fewer than ten atoms.", "notes_on_the_results": {"why_null": "Most of this design's stacks have no gap, so charge can cross their interfaces and pin the line-up. The mean barriers are left null, as are those of each stack with no gap."}, "run_times": ["r²SCAN and HSE06 on the channel's crystal in our DFT code (8 atoms): 44 s on 16 vCPUs (Intel Xeon).", "melt, quench and vibrations of the glass with PET-MAD, 6 runs (138 atoms): 2,849 to 3,872 s each on 4 vCPUs (AMD EPYC).", "r²SCAN relaxation of the glass in our DFT code, 6 runs (138 atoms): 164 to 1,319 s each on 16 vCPUs (AMD EPYC, Intel Xeon).", "levels of the glass in our DFT code, once with HSE06 and twice with dielectric-dependent PBE0, 6 runs (138 atoms): 234 to 450 s each on 16 vCPUs (AMD EPYC).", "melt and quench of the insulator on the channel with PET-MAD, 10 runs (276 atoms): 718 to 1,959 s each on 16 vCPUs (AMD EPYC, Intel Xeon).", "r²SCAN relaxation of the stack in our DFT code, 10 runs (276 atoms): 259 to 540 s each on 16 vCPUs (AMD EPYC, Intel Xeon)."]}